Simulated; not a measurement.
{"series": "Permittivity and gap: perovskite SrTiO₃ with 1 M for Ti in 4 formula units, as a (111) film at 0% biaxial strain", "what_changes": "M", "about": "These values are gathered from the members' own records, and the series may have further members that aren't given here. A pair of members is compared in the methods that have both. The methods disagree on it if two put it in opposite orders, each by more than any stated margin, and it's otherwise too close to tell if one is within that margin. Signs are counted likewise. A percentage is null where the mean size is within the margin. Agreement between methods doesn't show that they're right.", "quantities": [{"quantity": "1000 over the static permittivity normal to the film", "methods_and_checks": ["DFT in VASP at 0 K, in small ordered cells, from structures that the learned potential PET-MAD proposed. Each functional has its own relaxations. A ferroelectric cell's permittivity is that of one frozen domain. So a dopant or strain that makes it more polar can lower it here, and yet raise it at room temperature, by bringing the Curie point nearer. No such permittivity has a check against measurements. Of the checks against measurements that bear on such cells, r²SCAN+rVV10 passed 2 and missed 4, as the members' records say. It missed the check of changes with doping and alloying. A doped cell is one arrangement in one shape of cell, either of which can decide the sign of a change. Undoped SrTiO₃ is slightly ferroelectric here in r²SCAN+rVV10 and PBEsol, but not in the LDA, so a change that undoes this can raise its permittivity. The real crystal isn't polar even when cold, because of its ions' quantum motion, which is left out here."], "members": [{"member": "Hf", "note": "By formal charges, its ions' shifts give a polarisation in µC/cm² of 10.7 in r²SCAN+rVV10, 13.6 in PBEsol and 9.3 in the LDA. Its own record lists a doubt.", "r²SCAN+rVV10": 9.6, "PBEsol": 12.8, "LDA": 5.9}, {"member": "Zr", "note": "By formal charges, its ions' shifts give a polarisation in µC/cm² of 12.2 in r²SCAN+rVV10, 15.1 in PBEsol and 11 in the LDA. Its own record lists a doubt.", "r²SCAN+rVV10": 11.3, "PBEsol": 13.6, "LDA": 8.1}], "agreement": {"margin": 0.3, "all methods": {"on_each_member's_sign": {"agree": 2, "disagree": 0}, "on_each_pair's_order": {"agree": 1, "disagree": 0}}, "PBEsol against r²SCAN+rVV10": {"on_each_member's_sign": {"agree": 2, "disagree": 0}, "on_each_pair's_order": {"agree": 1, "disagree": 0}, "mean_difference": 2.75, "mean_absolute_difference_as_percent_of_the_mean_size": 26.3, "mean_absolute_difference_in_changes_between_members_as_percent_of_their_mean_size": 52.9}, "LDA against r²SCAN+rVV10": {"on_each_member's_sign": {"agree": 2, "disagree": 0}, "on_each_pair's_order": {"agree": 1, "disagree": 0}, "mean_difference": -3.45, "mean_absolute_difference_as_percent_of_the_mean_size": 33.0, "mean_absolute_difference_in_changes_between_members_as_percent_of_their_mean_size": 29.4}}}, {"quantity": "1000 over the mean static permittivity", "methods_and_checks": ["DFT in VASP at 0 K, in small ordered cells, from structures that the learned potential PET-MAD proposed. Each functional has its own relaxations. A ferroelectric cell's permittivity is that of one frozen domain. So a dopant or strain that makes it more polar can lower it here, and yet raise it at room temperature, by bringing the Curie point nearer. No such permittivity has a check against measurements. Of the checks against measurements that bear on such cells, r²SCAN+rVV10 passed 2 and missed 4, as the members' records say. It missed the check of changes with doping and alloying. A doped cell is one arrangement in one shape of cell, either of which can decide the sign of a change. Undoped SrTiO₃ is slightly ferroelectric here in r²SCAN+rVV10 and PBEsol, but not in the LDA, so a change that undoes this can raise its permittivity. The real crystal isn't polar even when cold, because of its ions' quantum motion, which is left out here."], "members": [{"member": "Hf", "note": "By formal charges, its ions' shifts give a polarisation in µC/cm² of 10.7 in r²SCAN+rVV10, 13.6 in PBEsol and 9.3 in the LDA. Its own record lists a doubt.", "r²SCAN+rVV10": 8.4, "PBEsol": 11.5, "LDA": 5.9}, {"member": "Zr", "note": "By formal charges, its ions' shifts give a polarisation in µC/cm² of 12.2 in r²SCAN+rVV10, 15.1 in PBEsol and 11 in the LDA. Its own record lists a doubt.", "r²SCAN+rVV10": 9.9, "PBEsol": 12.3, "LDA": 7.7}], "agreement": {"margin": 0.3, "all methods": {"on_each_member's_sign": {"agree": 2, "disagree": 0}, "on_each_pair's_order": {"agree": 1, "disagree": 0}}, "PBEsol against r²SCAN+rVV10": {"on_each_member's_sign": {"agree": 2, "disagree": 0}, "on_each_pair's_order": {"agree": 1, "disagree": 0}, "mean_difference": 2.75, "mean_absolute_difference_as_percent_of_the_mean_size": 30.1, "mean_absolute_difference_in_changes_between_members_as_percent_of_their_mean_size": 46.7}, "LDA against r²SCAN+rVV10": {"on_each_member's_sign": {"agree": 2, "disagree": 0}, "on_each_pair's_order": {"agree": 1, "disagree": 0}, "mean_difference": -2.35, "mean_absolute_difference_as_percent_of_the_mean_size": 25.7, "mean_absolute_difference_in_changes_between_members_as_percent_of_their_mean_size": 20.0}}}, {"quantity": "the permittivity between fields of ±1 MV/cm normal to the film", "methods_and_checks": ["DFT in VASP at 0 K, in small ordered cells, from structures that the learned potential PET-MAD proposed. Each functional has its own relaxations. Of the checks against measurements that bear on such cells, r²SCAN+rVV10 passed none and missed 1, as the members' records say. A doped cell is one arrangement in one shape of cell, either of which can decide the sign of a change."], "members": [{"member": "Hf", "note": "The field switches it in r²SCAN+rVV10 and PBEsol. Its own record lists a doubt.", "r²SCAN+rVV10": 154.0, "PBEsol": 169.0, "LDA": 137.0}, {"member": "Zr", "note": "The field switches it in every functional. Its own record lists a doubt.", "r²SCAN+rVV10": 164.0, "PBEsol": 179.0, "LDA": 145.0}], "agreement": {"margin": 4.3, "all methods": {"on_each_member's_sign": {"agree": 2, "disagree": 0}, "on_each_pair's_order": {"agree": 1, "disagree": 0}}, "PBEsol against r²SCAN+rVV10": {"on_each_member's_sign": {"agree": 2, "disagree": 0}, "on_each_pair's_order": {"agree": 1, "disagree": 0}, "mean_difference": 15.0, "mean_absolute_difference_as_percent_of_the_mean_size": 9.4, "mean_absolute_difference_in_changes_between_members_as_percent_of_their_mean_size": 0.0}, "LDA against r²SCAN+rVV10": {"on_each_member's_sign": {"agree": 2, "disagree": 0}, "on_each_pair's_order": {"agree": 1, "disagree": 0}, "mean_difference": -18.0, "mean_absolute_difference_as_percent_of_the_mean_size": 11.3, "mean_absolute_difference_in_changes_between_members_as_percent_of_their_mean_size": 20.0}}}, {"quantity": "the gap, in eV", "methods_and_checks": ["DFT in VASP at 0 K, in small ordered cells, from structures that the learned potential PET-MAD proposed. Each functional has its own relaxations, but for the hybrids and any G₀W₀, which are on the r²SCAN+rVV10 structures. Of the checks against measurements that bear on such cells, HSE06 passed 1 and missed none, as the members' records say. A doped cell is one arrangement in one shape of cell, either of which can decide the sign of a change."], "members": [{"member": "Hf", "note": "Its own record lists a doubt.", "r²SCAN+rVV10": 2.57, "PBEsol": 2.27, "LDA": 2.11, "HSE06": 3.71, "dielectric-dependent hybrid": 3.8}, {"member": "Zr", "note": "Its own record lists a doubt.", "r²SCAN+rVV10": 2.62, "PBEsol": 2.31, "LDA": 2.14, "HSE06": 3.75, "dielectric-dependent hybrid": 3.85}], "agreement": {"margin": 0.02, "all methods": {"on_each_member's_sign": {"agree": 2, "disagree": 0}, "on_each_pair's_order": {"agree": 1, "disagree": 0}}, "PBEsol against r²SCAN+rVV10": {"on_each_member's_sign": {"agree": 2, "disagree": 0}, "on_each_pair's_order": {"agree": 1, "disagree": 0}, "mean_difference": -0.305, "mean_absolute_difference_as_percent_of_the_mean_size": 11.8, "mean_absolute_difference_in_changes_between_members_as_percent_of_their_mean_size": 20.0}, "LDA against r²SCAN+rVV10": {"on_each_member's_sign": {"agree": 2, "disagree": 0}, "on_each_pair's_order": {"agree": 1, "disagree": 0}, "mean_difference": -0.47, "mean_absolute_difference_as_percent_of_the_mean_size": 18.1, "mean_absolute_difference_in_changes_between_members_as_percent_of_their_mean_size": 40.0}, "HSE06 against r²SCAN+rVV10": {"on_each_member's_sign": {"agree": 2, "disagree": 0}, "on_each_pair's_order": {"agree": 1, "disagree": 0}, "mean_difference": 1.14, "mean_absolute_difference_as_percent_of_the_mean_size": 43.7, "mean_absolute_difference_in_changes_between_members_as_percent_of_their_mean_size": 20.0}, "dielectric-dependent hybrid against r²SCAN+rVV10": {"on_each_member's_sign": {"agree": 2, "disagree": 0}, "on_each_pair's_order": {"agree": 1, "disagree": 0}, "mean_difference": 1.23, "mean_absolute_difference_as_percent_of_the_mean_size": 47.4, "mean_absolute_difference_in_changes_between_members_as_percent_of_their_mean_size": 0.0}}}]}